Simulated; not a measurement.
{"formula": "Sc3RhGa5", "space_group": "Amm2", "property": "optical response and colour of a metal", "method": {"name": "r²SCAN", "program": "dft", "known_error": "In our tests on 21 metals, its reflectance near 633 nm missed the measured one by 4 percentage points in the median, but by 19 to 28 in copper, TiN and AuAl₂, and in an earlier test by 38 in VN."}, "notes": ["The spectrum is that of independent particles, without local fields or spin–orbit coupling. The free electrons' damping isn't calculated, but taken as 0.1 eV. The transitions between bands are smeared by 0.1 eV, and their lifetimes, which would smooth peaks and dips, are left out.", "A reflectance is a flat surface's at normal incidence, and the colour is that of its mirror reflection in daylight. They and ε are means over polarisations. The film is free-standing and has that mean ε, and the sunlight is AM1.5G. The sphere is far smaller than the wavelength, and a value for a range is a mean over photon energy.", "The lowest plasmon is taken as the first energy at which ε₁ rises through zero with an ε₂ under 2, or under 5 if that zero is sharp. The strongest peak of energy loss can lie far higher. Over 8 eV ε₁ often grazes zero, so the plasmon can be many eV wide, and another zero could have counted. Its energy hasn't been tested against measurement."], "structure": {"cell": {"a": 4.126, "b": 11.819, "c": 6.423}, "sites": [["Sc", "2a", 0, 0, 0], ["Sc", "4d", 0, 0.2139, 0.3352], ["Rh", "2b", 0.5, 0, 0.3143], ["Ga", "2a", 0, 0, 0.5331], ["Ga", "4e", 0.5, 0.1307, 0.65], ["Ga", "4e", 0.5, 0.1587, 0.0497]], "relaxed_in": "r²SCAN", "starting_structure": "a guess, made by putting other elements into another crystal's structure, and relaxing or resizing it with learned potentials"}, "values": {"unscreened_plasma_energy_of_free_electrons_eV": 2.67, "least_unscreened_plasma_energy_over_polarisations_eV": 1.98, "polarisation_of_plasmon_and_onset": "along a", "lowest_plasmon_eV": 14.78, "interband_onset_eV": null, "reflectance_percent": {"450 nm": 51, "550 nm": 52, "633 nm": 53, "650 nm": 53}, "permittivity_at_633_nm": {"ε1": 6.1, "ε2": 23}, "interband_ε2": {"0.5 eV": 35, "0.75 eV": 27, "1 eV": 31, "1.25 eV": 28, "1.5 eV": 26, "2 eV": 23, "3 eV": 16, "5 eV": 9.3}, "colour_CIELAB": {"L*": 77, "a*": 0, "b*": 1, "C*": 1}, "sunlight_absorbed_by_an_opaque_piece_percent": 45, "daylight_through_a_10_nm_film_percent": 20, "width_of_hyperbolic_range_eV": 0.0, "absorption_of_a_small_sphere_in_water_um2_per_um3": {"400 to 700 nm": 13, "700 to 1350 nm": 4.3}, "mean_interband_ε2_from_800_to_2500_nm": 29}, "ground_state": {"method": "r²SCAN", "program": "dft", "energy_above_hull_meV_per_atom": 63, "magnetic_order": "none"}, "notes_on_the_results": {"notes": ["The free electrons' plasma energy is 2.67 eV (3.6 along a, 2.2 along b and 2.0 along c). The plasmon is given for light polarised along a, where the crystal conducts best. That polarisation's ε₁ first rises through zero at 0.80 eV, but with an ε₂ of 34 that is too damped to count as a plasmon. The lowest zero that is sharp, or has little loss, is the plasmon at 14.78 eV.", "For light polarised along a, the ε₂ of the transitions between bands is already over 1 at 0.3 eV, the lowest energy that is looked at, so no onset is given. A clear window, in which it stays under 1 just above the plasmon, is looked for only where the plasmon lies under 5 eV.", "The absorption of a small sphere of it in water has no strong, clear peak between 0.5 and 5 eV, but rises to 56 μm² per μm³ by 5 eV. The sphere's plasmon needs ε₁ near −3.5 and a small ε₂.", "From 2.47 eV to 3.61 eV, ε₁ is negative for one polarisation and positive for another, and that is the widest of several such stretches. But to count as hyperbolic it has to be larger in size than ε₂ in both, and no such range is 0.05 eV wide. Within that stretch it comes nearest at 3.26 eV, where ε is 4.3 + 16i along a, −3.0 + 14i along b and −3.7 + 14i along c.", "The remaining notes are on the crystal's structure and ground state.", "The crystal lies 63 meV per atom above another structure of this formula, one built by analogy with a form of Lu₃CoGa₅, in space group P-62m."]}, "run_times": {"this_property": ["r²SCAN single point with independent-particle optics (9 atoms, 420 k-points, 210-point k-mesh for the optics, 125 bands, k·p interpolation between the k-points): 97 s on 4 vCPUs (Intel Xeon)."]}}